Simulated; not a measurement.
{"formula": "PrAuPb", "space_group": "P6_3/mmc", "property": "plasma frequency and Fermi velocity", "method": {"name": "r²SCAN", "program": "Our DFT code and BoltzTraP2 26.3.1", "known_error": "In our tests on 28 metals, its plasma frequencies missed the measured ones by 13% in the median and were mostly too high, most of all in the magnets Fe and FeSn, at 1.7 and 2.6 times the measured."}, "notes": ["BoltzTraP2 interpolated the bands from 280 irreducible k-points. The sums over the Fermi surface are at 300 K, without spin–orbit coupling. The plasma frequency is Drude's, unscreened. All electrons are taken to have one mean free path λ, which isn't calculated. Correlations that make electrons heavier are left out.", "The remaining notes are on the crystal's structure and ground state.", "A real form can lie above another if it is made at high pressure or temperature. DFT can also misrank two forms, as r²SCAN puts rutile above anatase, and hcp Co above bcc.", "Pr is calculated as trivalent, with its 4f electrons held in the core, so their moment and levels are left out. Its PAW file is pslibrary's, regenerated with an added f projector that was set by agreement with VASP.", "The ground state's values with spin–orbit coupling are our DFT code's without it, plus the changes that VASP finds in r²SCAN, since our DFT code can't add it with our PAW files that hold 4f electrons in the core."], "structure": {"cell": {"a": 4.817, "c": 8.023}, "sites": [["Pr", "2a", 0, 0, 0], ["Au", "2c", "1/3", "2/3", 0.25], ["Pb", "2d", "1/3", "2/3", 0.75]], "relaxed_in": "r²SCAN", "starting_structure": "a calculated one from the Materials Project"}, "values": {"plasma_frequency_eV": 2.44, "rms_fermi_velocity_1e5_m_per_s": 4.45, "resistivity_times_mean_free_path_1e-16_ohm_m2": 41.3, "lowest_plasma_frequency_eV": 1.7, "highest_plasma_frequency_eV": 2.74, "resistivity_times_mean_free_path_along_best_axis_1e-16_ohm_m2": 34.9, "resistivity_times_mean_free_path_along_worst_axis_1e-16_ohm_m2": 65.4}, "ground_state": {"method": "r²SCAN", "program": "our DFT code", "energy_above_hull_meV_per_atom": 133, "magnetic_order_without_4f_moments": "none"}, "notes_on_the_results": {"notes": ["The plasma frequency is 2.74 eV in the ab plane and 1.70 along c, with a root mean square of 2.44. On their own k-mesh, these sums have 0.31 states per eV and atom at the Fermi level.", "The resistivity times λ is 34.9 × 10⁻¹⁶ Ω m² in the ab plane and 65.4 along c, with a harmonic mean of 41.3.", "The remaining notes are on the crystal's structure and ground state.", "The crystal lies 133 meV per atom above another structure of this formula, one built by analogy with a form of GdAuPb, in space group F-43m."]}, "run_times": {"this_property": ["Our DFT code, r²SCAN single point with band energies, 2 runs (6 atoms, 320 k-points): 17 s (bands at 56 k-points) and 21 s (bands at 120 k-points) on 4 vCPUs (AMD EPYC).", "Our DFT code, r²SCAN single point with band energies, 3 runs (6 atoms, 320 k-points): from 11 s to 13 s (both of those: bands at 320 k-points) on 16 vCPUs (AMD EPYC), summing to 36 s.", "BoltzTraP2, band interpolation and Boltzmann transport, 3 runs (6 atoms, 6 bands): from 5 s (56 irreducible k-points) to 7 s (280 irreducible k-points) on 4 vCPUs (AMD EPYC), summing to 18 s.", "Together these used 13 vCPU-minutes."]}}